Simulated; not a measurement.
{"material": "amorphous Pr₀.₈B₀.₂O₁.₅ on monolayer WS₂", "family": "amorphous insulators on monolayer channels", "design": {"channel": "WS2", "host": "Pr", "guest": "B", "share": 0.2, "nitrogen": 0}, "what": "one cell of amorphous Pr₀.₈B₀.₂O₁.₅", "formula": "Pr32B8O60", "method": "Quenched from the melt with the learned potential PET-MAD, which also gave the vibrations, and relaxed with its cell in r²SCAN (our DFT code). The gap with vibrations is from one snapshot, so its difference from the gap at rest is noisy. A gap is at Γ. It passes over one filled level for every 20 anions, and up to as many empty ones that are spread over fewer than ten atoms. The optical permittivity is from r²SCAN in VASP.", "check_against_measurements": {"summary": "This method failed its check, against 20 barriers for holes by photoemission on MoS₂ and WS₂ of one or more layers. A change of insulator was 1.31 eV off (root mean square), where 0.5 was allowed and predicting no change gives 1.28. The values were 1.0 eV off, and the worst, one each of TiO₂ and ZnO, 2.5 eV. Three changes of channel on silica were 0.95 eV off, against 0.57. Six conduction edges by internal photoemission were from 0.4 eV too low to 1.4 eV too high. These figures are from before hydrogen was tethered to the anions in the melt. The channel's gap, which the barrier for electrons subtracts, is unchecked, as are the density, the permittivity and the bonds.", "properties": {}}, "known_limit": "Where our DFT code holds a lanthanide's 4f shell in the core, it uses pslibrary's PAW files with an added f projector. That projector was set by agreement with VASP, so a repeat in VASP isn't wholly independent.", "caveats": ["The learned potential treated Pr as La. DFT has Pr with its 4f shell in the core, so the edges leave out any 4f levels.", "By our own rule, a cell is partly crystallised if its cations' strongest Bragg peak is over half a perfect crystal's. Glassy ones have 0.15 to 0.4 of it, and some lie between.", "The hybrid's gaps of these glasses can miss those of real films by about 2 eV either way. Silica's is 9.9 eV against a measured 8.9 (Afanas'ev and Stesmans, 2000)."], "quench_ps": 13.8, "partly_crystallised": false, "density_g_cm3": 5.917, "optical_permittivity_zz": 3.89, "gap_ev": {"r2scan": 3.959, "hse06": 4.932, "dielectric_dependent_pbe0": 5.733, "dielectric_dependent_pbe0_with_vibrations": 5.505}, "cations": {"B": {"anions_around": 3.125, "median_bond_angstrom": 1.384}, "Pr": {"anions_around": 6.75, "median_bond_angstrom": 2.449}}, "largest_force_left_ev_angstrom": 0.033, "structure_from_learned_potential": {"lattice_angstrom": [[11.782, 0.0, 0.0], [0.0, 11.782, 0.0], [0.0, 0.0, 11.782]], "sites_fractional": [["O", 0.9603, 0.8296, 0.7476], ["Pr", 0.7365, 0.2656, 0.8943], ["O", 0.3852, 0.694, 0.0567], ["O", 0.704, 0.4106, 0.7656], ["Pr", 0.0672, 0.0361, 0.1068], ["Pr", 0.4972, 0.592, 0.2078], ["O", 0.344, 0.4835, 0.1749], ["Pr", 0.9958, 0.4142, 0.1238], ["O", 0.1973, 0.153, 0.9992], ["O", 0.8942, 0.7834, 0.0133], ["Pr", 0.0444, 0.7205, 0.8938], ["O", 0.0696, 0.6155, 0.7209], ["Pr", 0.2736, 0.532, 0.0067], ["O", 0.0948, 0.9085, 0.2523], ["O", 0.5526, 0.1755, 0.8876], ["B", 0.6184, 0.091, 0.1132], ["Pr", 0.3941, 0.2577, 0.5998], ["Pr", 0.3092, 0.362, 0.3247], ["O", 0.466, 0.4929, 0.3909], ["Pr", 0.5098, 0.8139, 0.9577], ["O", 0.6518, 0.9501, 0.4092], ["O", 0.4021, 0.6401, 0.6436], ["Pr", 0.6718, 0.3099, 0.2397], ["B", 0.2407, 0.8757, 0.9553], ["O", 0.2376, 0.8441, 0.8454], ["O", 0.6154, 0.6708, 0.8713], ["O", 0.0949, 0.1114, 0.7173], ["O", 0.208, 0.8601, 0.5602], ["O", 0.8247, 0.6501, 0.2244], ["Pr", 0.915, 0.0236, 0.7136], ["Pr", 0.7758, 0.7474, 0.7754], ["O", 0.8443, 0.4013, 0.2418], ["B", 0.5501, 0.4482, 0.4585], ["O", 0.5368, 0.1466, 0.1758], ["O", 0.9065, 0.3628, 0.9573], ["O", 0.5331, 0.4154, 0.5711], ["O", 0.2466, 0.1318, 0.5419], ["O", 0.9489, 0.0625, 0.9534], ["O", 0.7215, 0.1984, 0.3893], ["Pr", 0.7536, 0.6001, 0.0384], ["Pr", 0.1544, 0.9967, 0.4245], ["Pr", 0.7944, 0.9516, 0.0147], ["B", 0.4976, 0.1238, 0.7874], ["O", 0.1663, 0.3497, 0.0237], ["O", 0.0904, 0.3722, 0.728], ["O", 0.5889, 0.9857, 0.0688], ["Pr", 0.9087, 0.4648, 0.7376], ["O", 0.0229, 0.2132, 0.1876], ["Pr", 0.2342, 0.5247, 0.6684], ["Pr", 0.2827, 0.9936, 0.6992], ["O", 0.0983, 0.3352, 0.3299], ["O", 0.5607, 0.1588, 0.6815], ["O", 0.8668, 0.2275, 0.7569], ["O", 0.1963, 0.6322, 0.4895], ["O", 0.7197, 0.1434, 0.09], ["O", 0.4339, 0.9485, 0.5489], ["O", 0.7752, 0.0767, 0.585], ["Pr", 0.8334, 0.0393, 0.3932], ["B", 0.0461, 0.2355, 0.3002], ["O", 0.4635, 0.7714, 0.3053], ["O", 0.3145, 0.991, 0.2959], ["O", 0.7029, 0.671, 0.4337], ["B", 0.142, 0.6467, 0.3876], ["O", 0.625, 0.4707, 0.1135], ["O", 0.4867, 0.9961, 0.7989], ["Pr", 0.4077, 0.1185, 0.0038], ["O", 0.151, 0.8534, 0.0287], ["B", 0.7228, 0.6916, 0.545], ["Pr", 0.7224, 0.274, 0.5775], ["O", 0.9712, 0.9401, 0.515], ["Pr", 0.0834, 0.2693, 0.5572], ["O", 0.0203, 0.1552, 0.3822], ["O", 0.3591, 0.4875, 0.829], ["O", 0.4418, 0.2391, 0.4063], ["Pr", 0.2955, 0.8265, 0.1972], ["O", 0.8251, 0.6502, 0.5924], ["O", 0.658, 0.4287, 0.4149], ["Pr", 0.4818, 0.0534, 0.3653], ["O", 0.3035, 0.2468, 0.1388], ["Pr", 0.5327, 0.5351, 0.7477], ["O", 0.7412, 0.9361, 0.8153], ["O", 0.8389, 0.9165, 0.2173], ["O", 0.3339, 0.9296, 0.006], ["O", 0.1983, 0.6823, 0.2933], ["O", 0.0812, 0.5941, 0.0598], ["Pr", 0.8451, 0.5228, 0.3974], ["Pr", 0.6136, 0.9648, 0.6347], ["Pr", 0.0522, 0.2347, 0.8664], ["Pr", 0.991, 0.7466, 0.1947], ["O", 0.3755, 0.163, 0.7824], ["B", 0.2207, 0.2535, 0.0607], ["O", 0.8937, 0.3855, 0.5476], ["O", 0.6484, 0.7502, 0.613], ["O", 0.2483, 0.3769, 0.5327], ["O", 0.6269, 0.7399, 0.0986], ["Pr", 0.3798, 0.755, 0.4975], ["Pr", 0.0317, 0.7569, 0.5769], ["O", 0.8716, 0.6053, 0.869], ["Pr", 0.6819, 0.802, 0.2812], ["O", 0.023, 0.6422, 0.3854]]}, "structure_after_r2scan": {"lattice_angstrom": [[11.35, -0.032, 0.034], [-0.032, 12.299, 0.422], [0.034, 0.422, 11.182]], "sites_fractional": [["O", 0.9694, 0.8246, 0.7415], ["Pr", 0.7642, 0.2221, 0.8865], ["O", 0.3606, 0.6714, 0.0356], ["O", 0.7109, 0.3825, 0.7738], ["Pr", 0.025, 0.0347, 0.1017], ["Pr", 0.4481, 0.5975, 0.2208], ["O", 0.3124, 0.4701, 0.1887], ["Pr", 0.9932, 0.4043, 0.1139], ["O", 0.1952, 0.135, 0.0226], ["O", 0.8821, 0.7826, 0.0041], ["Pr", 0.0523, 0.7109, 0.897], ["O", 0.08, 0.615, 0.7192], ["Pr", 0.2782, 0.4961, 0.9934], ["O", 0.1018, 0.9144, 0.2605], ["O", 0.5814, 0.1113, 0.9115], ["B", 0.6376, 0.1092, 0.1426], ["Pr", 0.3926, 0.2587, 0.6364], ["Pr", 0.3131, 0.3397, 0.3368], ["O", 0.4462, 0.4865, 0.4049], ["Pr", 0.4735, 0.7779, 0.9061], ["O", 0.6573, 0.9714, 0.4037], ["O", 0.4039, 0.6378, 0.6883], ["Pr", 0.6586, 0.3381, 0.2485], ["B", 0.2358, 0.8748, 0.9522], ["O", 0.2443, 0.8376, 0.8411], ["O", 0.6158, 0.6467, 0.8739], ["O", 0.1242, 0.1106, 0.6962], ["O", 0.22, 0.8614, 0.5559], ["O", 0.792, 0.6972, 0.2445], ["Pr", 0.9352, 0.0166, 0.7027], ["Pr", 0.7815, 0.7437, 0.7794], ["O", 0.8281, 0.4687, 0.2067], ["B", 0.5378, 0.443, 0.4699], ["O", 0.5539, 0.1812, 0.1795], ["O", 0.9197, 0.334, 0.942], ["O", 0.5261, 0.4075, 0.5901], ["O", 0.3129, 0.1249, 0.5126], ["O", 0.9245, 0.0716, 0.9224], ["O", 0.7807, 0.2398, 0.3765], ["Pr", 0.7392, 0.6165, 0.059], ["Pr", 0.1675, 0.0082, 0.4234], ["Pr", 0.7502, 0.9445, 0.0025], ["B", 0.5106, 0.0926, 0.807], ["O", 0.1679, 0.325, 0.0202], ["O", 0.0988, 0.378, 0.731], ["O", 0.5978, 0.0018, 0.1457], ["Pr", 0.9128, 0.4601, 0.7602], ["O", 0.0009, 0.1974, 0.1951], ["Pr", 0.2393, 0.5167, 0.6532], ["Pr", 0.3026, 0.9889, 0.6945], ["O", 0.0862, 0.3325, 0.3129], ["O", 0.5667, 0.1474, 0.6925], ["O", 0.8989, 0.2298, 0.7179], ["O", 0.2107, 0.6445, 0.4704], ["O", 0.7449, 0.1426, 0.0998], ["O", 0.4446, 0.9382, 0.5477], ["O", 0.789, 0.0888, 0.5746], ["Pr", 0.8415, 0.0593, 0.3771], ["B", 0.0414, 0.2303, 0.3014], ["O", 0.4462, 0.772, 0.3091], ["O", 0.3319, 0.0102, 0.2633], ["O", 0.6453, 0.6808, 0.4436], ["B", 0.1388, 0.6539, 0.3712], ["O", 0.5882, 0.4996, 0.134], ["O", 0.4932, 0.9702, 0.7953], ["Pr", 0.4105, 0.0944, 0.0463], ["O", 0.1347, 0.8617, 0.0218], ["B", 0.6932, 0.709, 0.5476], ["Pr", 0.729, 0.2791, 0.5729], ["O", 0.9775, 0.9447, 0.5037], ["Pr", 0.0489, 0.2935, 0.5514], ["O", 0.0374, 0.1578, 0.4018], ["O", 0.3642, 0.4239, 0.8102], ["O", 0.495, 0.2624, 0.4101], ["Pr", 0.2846, 0.841, 0.1982], ["O", 0.8059, 0.6718, 0.5824], ["O", 0.6518, 0.4387, 0.4243], ["Pr", 0.4755, 0.0766, 0.3799], ["O", 0.3107, 0.236, 0.1513], ["Pr", 0.5427, 0.5036, 0.7681], ["O", 0.7525, 0.9282, 0.7952], ["O", 0.8578, 0.9354, 0.1955], ["O", 0.3358, 0.9179, 0.0039], ["O", 0.1768, 0.6823, 0.2579], ["O", 0.0914, 0.5525, 0.0195], ["Pr", 0.82, 0.5547, 0.3986], ["Pr", 0.6316, 0.972, 0.6274], ["Pr", 0.0754, 0.2244, 0.8551], ["Pr", 0.9728, 0.7726, 0.1986], ["O", 0.388, 0.1372, 0.8173], ["B", 0.2224, 0.2347, 0.071], ["O", 0.8921, 0.4177, 0.5478], ["O", 0.631, 0.7723, 0.623], ["O", 0.2416, 0.3648, 0.532], ["O", 0.6163, 0.7899, 0.0627], ["Pr", 0.4067, 0.7582, 0.5209], ["Pr", 0.0436, 0.7617, 0.5684], ["O", 0.8678, 0.5957, 0.887], ["Pr", 0.6466, 0.8297, 0.274], ["O", 0.0149, 0.6522, 0.3894]]}, "run_times": ["r²SCAN and HSE06 on the channel in our DFT code, 2 runs (3 to 12 atoms): 22 to 28 s each on 16 vCPUs (AMD EPYC, Intel Xeon).", "melt, quench and vibrations of the glass with PET-MAD, 6 runs (100 atoms): 1,497 to 2,666 s each on 4 vCPUs (AMD EPYC).", "r²SCAN relaxation of the glass in our DFT code, 6 runs (100 atoms): 175 to 558 s each on 16 vCPUs (AMD EPYC).", "levels of the glass in our DFT code, once with HSE06 and twice with dielectric-dependent PBE0, 6 runs (100 atoms): 219 to 493 s each on 16 vCPUs (AMD EPYC, Intel Xeon).", "melt and quench of the film with PET-MAD, 16 runs (122 atoms): 858 to 2,752 s each on 4 vCPUs (AMD EPYC, Intel Xeon).", "relaxation of the sheet on the film with PET-MAD and D3, 16 runs (158 atoms): 400 to 830 s each on 4 vCPUs (AMD EPYC).", "r²SCAN+rVV10 relaxation of the stack in our DFT code, 16 runs (158 atoms): 98 to 205 s each on 16 vCPUs (AMD EPYC, Intel Xeon)."]}